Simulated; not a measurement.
{"formula": "Sr2InRuO6", "space_group": "Fm-3m", "property": "electric field gradients and quadrupole couplings", "method": {"name": "r²SCAN", "program": "dft", "known_error": "In our tests on 74 crystals, none a known magnet or with a U, 83 quadrupole couplings lay typically 10% from the measured ones, but small ones can be far off, and in four salts with nearly degenerate d orbitals Fe's Mössbauer splittings were mostly 1.6 to 3 times too large."}, "notes": ["The gradients are for atoms at rest. Vzz is the tensor's principal value of largest size. A coupling is the size of eQVzz/h, for the isotope's tabulated quadrupole moment Q (Stone, IAEA, INDC(NDS)-0833, 2021).", "Spin–orbit coupling is left out, which can move the gradients at and beside In. In our tests it moved some heavy elements' by next to nothing, and Bi's in Bi₂Se₃ by over half.", "The gradients are those of the magnetic state, whose order, uneven filling of the orbitals or slight distortion can give a site a gradient or an asymmetry that the structure's symmetry forbids. Where it makes a site's atoms differ, the largest is given. An NQR line leaves out the hyperfine field of that order, which would split it.", "The remaining notes are on the crystal's structure and ground state.", "r²SCAN can choose the wrong magnetic order, or give one to a crystal that really has none."], "caution": "The crystal's structure or ground state is in some doubt; see the notes after the results.", "values": {"sites": {"Sr": {"Vzz_1e21_V_per_m2": 0.066, "asymmetry": 0.0, "isotope": "87Sr", "quadrupole_coupling_size_MHz": 0.484, "highest_NQR_line_MHz": 0.081}, "In": {"Vzz_1e21_V_per_m2": -0.017, "asymmetry": 0.0, "isotope": "115In", "quadrupole_coupling_size_MHz": 0.322, "highest_NQR_line_MHz": 0.054}, "Ru": {"Vzz_1e21_V_per_m2": -0.075, "asymmetry": 0.0, "isotope": "101Ru", "quadrupole_coupling_size_MHz": 0.836, "highest_NQR_line_MHz": 0.251}, "O": {"Vzz_1e21_V_per_m2": 8.49, "asymmetry": 0.02, "Vzz_axis": "along ⟨100⟩ (along its bonds to In and Ru)", "isotope": "17O", "quadrupole_coupling_size_MHz": 5.26, "highest_NQR_line_MHz": 1.58}}}, "structure": {"cell": {"a": 8.074}, "sites": [["Sr", "8c", 0.25, 0.25, 0.25], ["In", "4a", 0, 0, 0], ["Ru", "4b", 0.5, 0.5, 0.5], ["O", "24e", 0.2604, 0, 0]], "relaxed_in": "r²SCAN", "starting_structure": "a calculated one from the Alexandria database"}, "ground_state": {"method": "r²SCAN", "program": "dft", "energy_above_hull_meV_per_atom": 34, "magnetic_order": "antiferromagnetic"}, "notes_on_the_results": {"notes": ["Among the atoms of O, Vzz lies along 3 different directions.", "By Löwdin's projections, O's p orbital along the axis of Vzz holds 1.52 electrons, and the two across it 1.74 each on average. These counts move charge from anions to cations, so they compare only between sites with like neighbours, and to about 0.03 electron. In our tests such counts followed large changes of a gradient, but not always those of about 10%.", "The remaining notes are on the crystal's structure and ground state.", "The crystal lies 34 meV per atom above another structure of this formula, one from our own calculations in space group P2_1/c.", "Without a U, the gap in r²SCAN of a compound with moments on an open d shell can be several times too narrow.", "The ground state leaves out spin–orbit coupling, which is strong on Ru, and can change or remove the moments, and with them the order and any gap."]}, "run_times": {"this_property": ["r²SCAN single point with electric field gradients (20 atoms, 150 k-points, spin-polarised): 22 s on 16 vCPUs (Intel Xeon).", "r²SCAN single point (20 atoms, 150 k-points, spin-polarised): 29 s on 16 vCPUs (Intel Xeon).", "Together these used 14 vCPU-minutes."]}}